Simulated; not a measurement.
{"formula": "V3Se4", "space_group": "P6_3/m", "property": "electric field gradients and quadrupole couplings", "method": {"name": "r²SCAN", "program": "dft", "known_error": "In our tests on 74 crystals, none a known magnet or with a U, 83 quadrupole couplings lay typically 10% from the measured ones, but small ones can be far off, and in four salts with nearly degenerate d orbitals Fe's Mössbauer splittings were mostly 1.6 to 3 times too large."}, "notes": ["The gradients are for atoms at rest. Vzz is the tensor's principal value of largest size. A coupling is the size of eQVzz/h, for the isotope's tabulated quadrupole moment Q (Stone, IAEA, INDC(NDS)-0833, 2021). A site's number counts its element's sites in the structure's order.", "The remaining notes are on the crystal's structure and ground state.", "Without a U, r²SCAN can turn an insulating sulfide or selenide with moments into a metal, as r²SCAN did GaV₄S₈ in our tests, though most such metals had no gap in HSE06 either.", "r²SCAN can give a metal moments that are too large, or that the real one lacks, and can choose the wrong order.", "r²SCAN's large moments on V made several metals' volumes over 5% too large in our tests."], "caution": "Some of these results are doubtful; see the notes after them.", "values": {"sites": {"V": {"Vzz_1e21_V_per_m2": -3.23, "asymmetry": 0.6, "isotope": "51V", "quadrupole_coupling_size_MHz": 4.06, "highest_NQR_line_MHz": 0.837}, "Se1": {"Vzz_1e21_V_per_m2": 6.45, "asymmetry": 0.49}, "Se2": {"Vzz_1e21_V_per_m2": -5.2, "asymmetry": 0.93}}}, "structure": {"cell": {"a": 9.745, "c": 3.648}, "sites": [["V", "6h", 0.4878, 0.1289, 0.25], ["Se", "2c", "1/3", "2/3", 0.25], ["Se", "6h", 0.3501, 0.3049, 0.25]], "relaxed_in": "r²SCAN", "starting_structure": "a guess, made by putting other elements into another crystal's structure, and relaxing or resizing it with learned potentials"}, "ground_state": {"method": "r²SCAN", "program": "dft", "energy_above_hull_meV_per_atom": 51, "magnetic_order": "antiferromagnetic"}, "notes_on_the_results": {"notes": ["By Löwdin's projections, V's d orbitals hold 3.79 electrons, and dxy + dx²−y² − (dxz + dyz)/2 − dz² is −0.26, with z along the axis of Vzz. These counts move charge from anions to cations, so they compare only between sites with like neighbours, and to about 0.03 electron. A positive imbalance makes Vzz more positive, but uneven p orbitals, which aren't counted, often outweigh it.", "At Se1 and Se2, a coarser mesh of k-points may change the gradient by up to a quarter, or by 0.04 × 10²¹ V/m² where it is small.", "The gradients are those of the magnetic state, whose order, uneven filling of the orbitals or slight distortion can give a site a gradient or an asymmetry that the structure's symmetry forbids. Where it makes a site's atoms differ, the largest is given. Vzz runs from ±2.53 to 3.23 at V and from −5.20 to +4.88 at Se2. An NQR line leaves out the hyperfine field of that order, which would split it.", "Where the asymmetry is near 1, Vzz's sign and axis say little.", "The remaining notes are on the crystal's structure and ground state.", "The crystal lies 51 meV per atom above another structure of this formula, a measured one (COD 1538612) in space group C2/m.", "A non-collinear magnetic order, of which none was calculated, is likely to be lower.", "In its magnetic order, a distortion strains the crystal by up to 1.0% and shifts atoms by up to 0.05 Å, which is averaged out in the structure that is given."]}, "run_times": {"this_property": ["r²SCAN single point with electric field gradients, 2 runs (28 atoms, spin-polarised): 1.9 min (96 k-points) and 4.4 min (175 k-points) on 16 vCPUs (AMD EPYC).", "r²SCAN single point (28 atoms, 324 k-points, spin-polarised): 3.5 min on 32 vCPUs (AMD EPYC).", "Together these used 3.5 vCPU-hours."]}}